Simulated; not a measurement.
{"formula": "C9H14ClN3O3", "space_group": "P2_1", "property": "relaxed structure and formation energy", "method": {"name": "r²SCAN+rVV10", "program": "dft", "known_error": "On molecular and organic crystals with hydrogen in our tests, none with a Hubbard U, it put 14 formation energies 0.1 eV per atom below their measured enthalpies, and made volumes 5% too small, on average. Its competing phases and elements may have used any of our builds. Put on one zero, their energies agreed within 0.13 meV per atom in nine of ten, but about one magnetic run in fifty ended in another state."}, "notes": ["The hull is built from a list of measured and predicted phases of these elements, in the same method. Most of those were relaxed by a learned potential and then loosely by DFT, which in a few left the potential's cell as it was.", "The formation energy leaves out zero-point energy, which matters with so much hydrogen, and in our tests those of compounds rich in N–H bonds lay 0.06 to 0.19 eV per atom below their measured enthalpies.", "The cohesive energy is relative to free atoms, and not to free molecules.", "An organic compound can lie far above the hull and still keep, since its bonds change only over high barriers.", "The groups are judged by their atoms' distances, and leave out bonds to metals.", "A label such as C1 counts that element's sites, in the structure's order.", "The formation energy is relative to graphite, H₂ molecules, O₂ molecules, N₂ molecules and Cl₂ molecules.", "Our list of phases has no other structure of this formula, so none was compared.", "In a crystal of molecules, the gap in r²SCAN+rVV10 was typically 35 to 45% narrower than by G₀W₀ in our tests."], "structure": {"cell": {"a": 5.331, "b": 11.935, "c": 8.509, "beta": 105.47}, "sites": [["C", "2a", 0.0105, 0, 0.1817], ["C", "2a", 0.0139, 0.2327, 0.142], ["C", "2a", 0.0914, 0.4854, 0.4713], ["C", "2a", 0.1133, 0.5886, 0.3704], ["C", "2a", 0.1283, 0.6831, 0.7668], ["C", "2a", 0.1589, 0.1629, 0.0645], ["C", "2a", 0.2737, 0.5141, 0.6376], ["C", "2a", 0.3981, 0.618, 0.4376], ["C", "2a", 0.4708, 0.7393, 0.4233], ["H", "2a", -0.0119, 0.6572, 0.3898], ["H", "2a", 0.0124, 0.3224, 0.1256], ["H", "2a", 0.0661, 0.57, 0.2408], ["H", "2a", 0.1054, 0.9658, 0.523], ["H", "2a", 0.1692, 0.4127, 0.4221], ["H", "2a", 0.2521, 0.7308, 0.7094], ["H", "2a", 0.2484, -0.0008, 0.0249], ["H", "2a", 0.2759, 0.8084, 0.22], ["H", "2a", 0.3653, 0.4411, 0.7069], ["H", "2a", 0.3331, 0.2846, 0.9664], ["H", "2a", 0.3538, 0.7947, 0.4788], ["H", "2a", 0.3245, 0.2515, 0.511], ["H", "2a", 0.4031, 0.1475, 0.9182], ["H", "2a", 0.5151, 0.5654, 0.3787], ["O", "2a", 0.0175, 0.8985, 0.2055], ["O", "2a", 0.4374, 0.7658, 0.2568], ["O", "2a", 0.4612, 0.5878, 0.6099], ["N", "2a", 0.1281, 0.5706, 0.7443], ["N", "2a", 0.1397, 0.0503, 0.0819], ["N", "2a", 0.3065, 0.2006, 0.975], ["Cl", "2a", 0.4866, 0.9471, 0.8871]], "relaxed_in": "r²SCAN+rVV10", "before_relaxation": {"source": "a measured one from the Crystallography Open Database", "space_group": "P2_1", "cell": {"a": 5.467, "b": 11.978, "c": 8.54, "beta": 105.33}, "sites": [["C", "2a", 0.0192, 0, 0.1751], ["C", "2a", 0.0211, 0.2318, 0.137], ["C", "2a", 0.0841, 0.4833, 0.4799], ["C", "2a", 0.1115, 0.5858, 0.3779], ["C", "2a", 0.1164, 0.6825, 0.7726], ["C", "2a", 0.1645, 0.163, 0.0598], ["C", "2a", 0.26, 0.5124, 0.6455], ["C", "2a", 0.3884, 0.6145, 0.4474], ["C", "2a", 0.4626, 0.7351, 0.4337], ["H", "2a", 0.0021, 0.6463, 0.3929], ["H", "2a", 0.0217, 0.309, 0.1257], ["H", "2a", 0.0747, 0.5675, 0.2633], ["H", "2a", 0.0896, 0.9741, 0.5143], ["H", "2a", 0.1386, 0.4157, 0.4363], ["H", "2a", 0.2145, 0.7269, 0.7235], ["H", "2a", 0.238, 0.0036, 0.032], ["H", "2a", 0.308, 0.7946, 0.23], ["H", "2a", 0.3414, 0.4446, 0.6991], ["H", "2a", 0.342, 0.2746, 0.973], ["H", "2a", 0.3524, 0.7836, 0.4754], ["H", "2a", 0.3644, 0.247, 0.5023], ["H", "2a", 0.411, 0.1376, 0.931], ["H", "2a", 0.4908, 0.567, 0.3959], ["O", "2a", 0.0274, 0.8984, 0.1974], ["O", "2a", 0.4414, 0.761, 0.2683], ["O", "2a", 0.4442, 0.5862, 0.6187], ["N", "2a", 0.1168, 0.5692, 0.7506], ["N", "2a", 0.147, 0.0504, 0.0764], ["N", "2a", 0.3099, 0.2014, 0.9716], ["Cl", "2a", 0.4884, 0.9466, 0.8858]]}}, "values": {"formation_energy_eV_per_atom": -0.362, "energy_above_hull_meV_per_atom": 179, "cohesive_energy_eV_per_atom": 4.57, "band_gap_eV": 3.6, "gap_is_direct": false, "least_direct_gap_eV": 3.66, "density_g_per_cm3": 1.58, "volume_Å3_per_atom": 8.7, "magnetic_order": "none", "covalent_groups_of_non_metals_per_formula_unit": {"C9H14N3O3": 1}, "dimensions_of_bonding": 0, "is_polar": true, "nearest_neighbours_Å": {"H–O": 0.98, "H–N": 1.02, "C–H": 1.08, "C–O": 1.23, "C–N": 1.31, "H–Cl": 2.04}, "neighbours": {"C1": "1 O at 1.23 Å and 2 N at 1.37 and 1.38 Å", "C2": "1 H at 1.08 Å and 2 C at 1.36 and 1.41 Å (C–C–C 118°)", "C3 and C4": "2 H at 1.09 to 1.10 Å (108 to 109° apart) and 2 C at 1.51 to 1.53 Å (C–C–C 101 to 102°)", "C5": "1 H at 1.08 Å, 1 N at 1.36 Å and 1 C at 1.36 Å (N–C–C 122°)", "C6": "2 N at 1.31 and 1.36 Å and 1 C at 1.41 Å", "C7": "1 H at 1.09 Å, 1 O at 1.40 Å, 1 N at 1.50 Å and 1 C at 1.53 Å", "C8": "1 H at 1.10 Å, 1 O at 1.46 Å and 2 C at 1.51 Å", "C9": "2 H at 1.10 Å (108° apart), 1 O at 1.42 Å and 1 C at 1.51 Å (O–C–C 109°)", "H1, H2, H3, H4, H5, H6, H9, H11, H12 and H14": "1 C at 1.08 to 1.10 Å", "H7": "1 N at 1.05 Å, facing 1 Cl at 2.04 Å (N–H···Cl 162°)", "H8": "1 O at 0.98 Å, facing 1 O at 1.73 Å (O–H···O 165°)", "H10 and H13": "1 N at 1.02 Å, facing 1 Cl at 2.37 to 2.46 Å (N–H···Cl 142 to 144°)", "O1": "1 C at 1.23 Å", "O2": "1 H at 0.98 Å and 1 C at 1.42 Å", "O3": "2 C at 1.40 and 1.46 Å (110° apart)", "N1": "3 C (1 at 1.36, 1 at 1.38 and 1 at 1.50 Å)", "N2": "1 H at 1.05 Å and 2 C at 1.36 and 1.37 Å (C–N–C 125°)", "N3": "2 H at 1.02 Å (119° apart) and 1 C at 1.31 Å", "Cl": "1 H at 2.04 Å"}, "lowest_mixture_of_other_formulas": [{"formula": "(NH4)2CO3·H2O", "space_group": "Pnma", "share_of_atoms": 0.283, "formation_energy_eV_per_atom": -0.855, "structure_is_from": "OQMD"}, {"formula": "C", "share_of_atoms": 0.283}, {"formula": "NH3·H2O", "space_group": "Pbca", "share_of_atoms": 0.233, "formation_energy_eV_per_atom": -0.675}, {"formula": "NH4Cl", "space_group": "P-43m", "share_of_atoms": 0.2, "formation_energy_eV_per_atom": -0.706, "structure_is_from": "the Materials Project"}], "energy_above_that_mixture_meV_per_atom": 179}, "measured": ["Measured at 100 K: a = 5.467 Å, b = 11.978 Å, c = 8.540 Å and β = 105.33° (Martins et al., CrystEngComm, 2014; COD 7215881). The relaxed volume is 3.3% smaller. In the measured cell, the relaxed fractional coordinates put every atom but H within 0.14 Å of its measured place, and every H within 0.27 Å. A measured place of H is often rough, above all where it was found with X-rays, which hardly see H and put it too near the atom that it is bonded to."], "notes_on_the_results": {"notes": ["DFT reaches this structure both by itself and after a learned potential has taken the relaxation's first steps. No distortion of lower symmetry was looked for, except any that an order of spins or orbitals brings, so the crystal may be unstable against one.", "The strongest bonds, judged by their lengths, form separate C₉H₁₄O₃N₃ groups and single Cl atoms, and the shortest contact between those is H–O at 1.73 Å. That joins two of one kind of part, and not parts of different kinds. Between atoms other than H it is O–O at 2.68 Å.", "No moments survive from a start with parallel spins.", "The band gap is indirect, from a point near k = (0, 0.39, 0.5) to the zone-boundary point k = (0.5, 0, −0.5). The least direct gap lies at the zone-boundary point k = (0.5, 0, 0). Here k is in the reciprocal axes of the conventional cell."]}, "run_times": {"relaxation_and_ground_state": ["The learned potential PET-MAD, first guess at the structure, which DFT may not use (60 atoms): 48 s on 4 vCPUs (AMD EPYC).", "r²SCAN+rVV10 single point, 2 runs (60 atoms, spin-polarised): 16 s (20 k-points) and 19 s (24 k-points) on 16 vCPUs (AMD EPYC).", "r²SCAN+rVV10 relaxation, 4 runs (60 atoms): from 13 s (24 k-points, 2 steps) to 41 s (20 k-points, 15 steps) on 16 vCPUs (AMD EPYC), summing to 1.8 min.", "r²SCAN+rVV10 single point with band energies, 3 runs (60 atoms, 24 k-points): from 9 s (bands at 10 k-points) to 33 s (bands at 76 k-points) on 16 vCPUs (AMD EPYC), summing to 72 s.", "Together these used 60 vCPU-minutes."]}}